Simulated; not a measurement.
{"guest": "N", "face": "Ru(0001)", "about": "N on the face and between the atoms under it. That bears on whether it gathers at the face of a growing film of Ru, or is buried in it. The face was cut from the crystal with a = 2.71, c = 4.28 Å.", "coverage": "1 N atom in the cell, or 1.7 on each nm²", "method": "Plane-wave PAW DFT in VASP 6.6.1, with its usual datasets at 450 eV. rev-vdW-DF2 made the structures, from the proposals of the learned potential PET-MAD. RPBE, BEEF-vdW and r²SCAN+rVV10 are single points on those, with all lengths scaled to each one's own lattice. The face is an ideal one, in a small cell with no other defect, and energies are electronic unless they say otherwise. The slab is Ru54, 10.6 Å thick with its lowest 18 atoms held, in a cell of 0.57 nm² by 24.2 Å. Its k-mesh is 3×3 for structures and 4×4 shifted for energies, which are extrapolated from a Gaussian smearing of 0.2 eV, and have a dipole correction. The slab's runs have no spin, and each state was tested for a magnet from one start in rev-vdW-DF2. Against rev-vdW-DF2's, lengths are +0.9% in RPBE, +0.8% in BEEF-vdW, -0.3% in r²SCAN+rVV10. A depth is measured from the surface that a ball of radius 4 Å traces as it rolls over the film's nuclei. An atom is on the face where that is negative, shallow down to 2.15 Å, and deep from there to 4.3 Å.", "search": "PET-MAD relaxed 66 starts of the atom, on the face and under it, and found 9 minima that leave the other atoms on their sites. DFT relaxed the lowest few of each zone. A zone's state is the lowest that ended there. Any structure in which whole planes of the film had slid was set aside, even if lower, since these values are for the unfaulted film. PET-MAD then tried 11 bands between near minima, and 48 pushes of the atom. A top is the highest saddle that DFT converged on the lowest route that was found between two states, and was followed down on both sides. A route may begin at any site on the face whose depth is less than −0.8 Å, since moves along the face are taken to be easier. A lower state or route may exist, and a hop this near the face needn't have the bulk's barrier. Last, as a test, each buried state with a film atom over 0.6 Å off its clean site was shaken at random, by about 0.08 Å an atom, and relaxed again. One such shake can miss an unstable state.", "known_errors": ["Our check against measurements, mostly quoted ones, had only lone atoms in pure metals, with no halogen and only two on a lattice site. It added the interstitials' zero-point energies. For the deepest H's energy against the enthalpy of solution in the bulk, in 14 cases (H), rev-vdW-DF2 was off by a mean 0.11 eV (24% of their mean size), and by 21% in the changes between them, which met our mark. The first figure is 42% in RPBE, 52% in BEEF-vdW and 23% in r²SCAN+rVV10. For the face's state against the deepest, beside the enthalpy of segregation, in 15 cases (C, S, Si and H), rev-vdW-DF2 was off by a mean 0.29 eV (23% of their mean size), and by 56% in the changes between them, which missed our mark. The first figure is 25% in RPBE, 25% in BEEF-vdW and 30% in r²SCAN+rVV10. Those on a lattice site were off by 0.70 eV (50%) and 0.75 eV (79%), against measurements that we had marked beforehand as weak.", "For the barriers against measured ones, most of which are of diffusion in the bulk and were set beside the inner hop's, in 15 cases (C, H, N and O), rev-vdW-DF2 was off by a mean 0.24 eV (18% of their mean size), and by 34% in the changes between them, which missed our mark. The first figure is 17% in RPBE, 19% in BEEF-vdW and 19% in r²SCAN+rVV10.", "In random samples, the differences between a case's states and tops moved by a mean 0.01 eV (1% of their mean size) and at most 0.10 eV, in 174 cases, with two more k-points each way in rev-vdW-DF2. Lone atoms' formation energies then moved by a mean 0.01 eV (1% of their mean size) and at most 0.14 eV, in 171 cases. The Bader charges' grid wasn't tested.", "Our DFT code, a second code with its own datasets, differed on the energies between states and tops by a mean 0.02 eV (1% of their mean size) and at most 0.14 eV, in 122 cases, and in r²SCAN+rVV10 by a mean 0.02 eV (1% of their mean size) and at most 0.15 eV, in 122 cases. It didn't repeat the formation energies.", "On lattice sites, a larger slab moved those differences in rev-vdW-DF2 by a mean 0.11 eV (13% of their mean size) and at most 0.53 eV, in 18 cases, and the formation energies by a mean 0.09 eV (5% of their mean size) and at most 0.59 eV, in 20 cases.", "Between the atoms, a larger slab moved those differences in rev-vdW-DF2 by a mean 0.08 eV (4% of their mean size) and at most 0.37 eV, in 9 cases, and the formation energies by a mean 0.05 eV (4% of their mean size) and at most 0.20 eV, in 9 cases.", "With three times the starts, on the same potential, 1 of 119 states and 1 of 15 tops were new or over 0.05 eV lower."], "states": {"on the face": {"formation_energy_eV": {"from": "NH3 less 3/2 H2, in the gas", "rev-vdW-DF2": -0.38, "RPBE": 0.0, "BEEF-vdW": -0.18, "r²SCAN+rVV10": -0.33, "range": "0.38 eV, 171% of their mean size", "signs": "too near zero to tell"}, "in_rev-vdW-DF2": {"depth_Å": -1.35, "height_over_the_clean_face's_outermost_atoms_Å": 1.06, "nearest_neighbours_Å": {"Ru": [1.92, 1.92, 1.92]}, "bader_charge_e": -0.83, "largest_move_of_a_film_atom_Å": 0.09, "strain_energy_of_the_film_without_its_guests_on_the_structures_mesh_eV": 0.24, "wavenumbers_cm-1": "482 483 543", "it_and_its_neighbours_Å": "N 0.00 0.00 1.06; Ru 1.42 -0.82 0.06; Ru 0.00 1.64 0.05; Ru -1.42 -0.82 0.05"}}, "shallow": {"formation_energy_eV": {"from": "NH3 less 3/2 H2, in the gas", "rev-vdW-DF2": 1.86, "RPBE": 2.32, "BEEF-vdW": 2.03, "r²SCAN+rVV10": 2.0, "range": "0.46 eV, 22% of their mean size", "signs": "agree"}, "energy_over_that_on_the_face_eV": {"rev-vdW-DF2": 2.24, "RPBE": 2.31, "BEEF-vdW": 2.2, "r²SCAN+rVV10": 2.33, "range": "0.13 eV, 6% of their mean size", "signs": "agree"}, "in_rev-vdW-DF2": {"depth_Å": 1.54, "height_over_the_clean_face's_outermost_atoms_Å": -1.1, "nearest_neighbours_Å": {"Ru": [1.81, 1.93, 1.93, 1.93]}, "bader_charge_e": -0.84, "largest_move_of_a_film_atom_Å": 0.71, "strain_energy_of_the_film_without_its_guests_on_the_structures_mesh_eV": 2.03, "wavenumbers_cm-1": "563 565 815", "it_and_its_neighbours_Å": "N 0.00 0.00 -1.10; Ru 0.00 0.00 0.71; Ru 1.43 0.83 -2.10; Ru 0.00 -1.65 -2.10; Ru -1.43 0.83 -2.10"}}, "deep": {"formation_energy_eV": {"from": "NH3 less 3/2 H2, in the gas", "rev-vdW-DF2": 2.66, "RPBE": 3.14, "BEEF-vdW": 2.85, "r²SCAN+rVV10": 2.9, "range": "0.48 eV, 17% of their mean size", "signs": "agree"}, "energy_over_that_on_the_face_eV": {"rev-vdW-DF2": 3.04, "RPBE": 3.14, "BEEF-vdW": 3.03, "r²SCAN+rVV10": 3.23, "range": "0.20 eV, 6% of their mean size", "signs": "agree"}, "in_rev-vdW-DF2": {"depth_Å": 2.81, "height_over_the_clean_face's_outermost_atoms_Å": -3.08, "nearest_neighbours_Å": {"Ru": [2.01, 2.01, 2.01, 2.01, 2.01, 2.01]}, "bader_charge_e": -1.03, "largest_move_of_a_film_atom_Å": 0.14, "strain_energy_of_the_film_without_its_guests_on_the_structures_mesh_eV": 0.91, "wavenumbers_cm-1": "409 546 547", "it_and_its_neighbours_Å": "N 0.00 0.00 -3.08; Ru -1.46 -0.84 -1.99; Ru 0.00 1.68 -1.99; Ru 1.46 -0.84 -1.99; Ru 1.44 0.83 -4.21; Ru 0.00 -1.67 -4.21; Ru -1.44 0.83 -4.21"}}}, "barriers": {"rates": "By transition-state theory for one atom, at kT/h over the highest in free energy of the top and the two states, with no tunnelling or count of equivalent paths. Only that atom vibrates, harmonically and as in rev-vdW-DF2, with modes under 50 cm⁻¹ raised to that. At a top it has the two modes across its own motion.", "°C": [200, 300, 400], "from the face to the shallow state": {"route": "PET-MAD's route has 2 saddles, of which DFT tried the highest 2.", "inward": {"barrier_eV": {"rev-vdW-DF2": 2.77, "RPBE": 2.84, "BEEF-vdW": 2.7, "r²SCAN+rVV10": 2.9, "range": "0.20 eV, 7% of their mean size"}, "rev-vdW-DF2_zero_point_change_to_the_top_eV": -0.01, "rev-vdW-DF2_prefactor_at_300_°C_per_s": "6.9e+12", "log10_rate_constant_per_s": {"rev-vdW-DF2": [-16.5, -11.4, -7.8], "RPBE": [-17.3, -12.0, -8.3], "BEEF-vdW": [-15.9, -10.8, -7.3], "r²SCAN+rVV10": [-17.9, -12.5, -8.7], "range": [2.0, 1.7, 1.4]}}, "outward": {"barrier_eV": {"rev-vdW-DF2": 0.53, "RPBE": 0.52, "BEEF-vdW": 0.5, "r²SCAN+rVV10": 0.57, "range": "0.07 eV, 13% of their mean size"}, "rev-vdW-DF2_zero_point_change_to_the_top_eV": -0.04, "rev-vdW-DF2_prefactor_at_300_°C_per_s": "9.4e+12", "log10_rate_constant_per_s": {"rev-vdW-DF2": [7.7, 8.7, 9.4], "RPBE": [7.8, 8.7, 9.4], "BEEF-vdW": [8.0, 8.9, 9.5], "r²SCAN+rVV10": [7.3, 8.3, 9.1], "range": [0.7, 0.6, 0.4]}}, "top_in_rev-vdW-DF2": {"depth_Å": 0.93, "height_over_the_clean_face's_outermost_atoms_Å": -0.79, "nearest_neighbours_Å": {"Ru": [1.8, 1.94, 1.94]}, "bader_charge_e": -0.88, "largest_move_of_a_film_atom_Å": 0.89, "strain_energy_of_the_film_without_its_guests_on_the_structures_mesh_eV": 2.16, "wavenumbers_cm-1": "523 801", "it_and_its_neighbours_Å": "N 0.00 0.00 -0.79; Ru 0.00 -0.86 0.79; Ru 1.40 0.37 -2.08; Ru -1.40 0.37 -2.08"}, "minima_on_its_two_sides_in_rev-vdW-DF2": {"outer": {"is": "shallow", "depth_Å": 0.35, "eV_against_the_top_on_the_structures_mesh": -0.51}, "inner": {"is": "shallow", "depth_Å": 1.53, "eV_against_the_top_on_the_structures_mesh": -0.54}}}, "from the shallow state to the deep state": {"route": "PET-MAD's route has 2 saddles, of which DFT tried the highest 2. DFT tried the tops of 2 routes.", "inward": {"barrier_eV": {"rev-vdW-DF2": 2.48, "RPBE": 2.34, "BEEF-vdW": 2.36, "r²SCAN+rVV10": 2.6, "range": "0.26 eV, 11% of their mean size"}, "rev-vdW-DF2_zero_point_change_to_the_top_eV": -0.02, "rev-vdW-DF2_prefactor_at_300_°C_per_s": "8.1e+12", "log10_rate_constant_per_s": {"rev-vdW-DF2": [-13.2, -8.7, -5.4], "RPBE": [-11.8, -7.4, -4.4], "BEEF-vdW": [-12.0, -7.6, -4.6], "r²SCAN+rVV10": [-14.6, -9.8, -6.4], "range": [2.8, 2.4, 2.0]}}, "outward": {"barrier_eV": {"rev-vdW-DF2": 1.68, "RPBE": 1.51, "BEEF-vdW": 1.53, "r²SCAN+rVV10": 1.71, "range": "0.20 eV, 12% of their mean size"}, "rev-vdW-DF2_zero_point_change_to_the_top_eV": 0.0, "rev-vdW-DF2_prefactor_at_300_°C_per_s": "5.8e+12", "log10_rate_constant_per_s": {"rev-vdW-DF2": [-5.1, -2.0, 0.2], "RPBE": [-3.4, -0.6, 1.4], "BEEF-vdW": [-3.6, -0.7, 1.3], "r²SCAN+rVV10": [-5.5, -2.3, 0.0], "range": [2.1, 1.7, 1.4]}}, "top_in_rev-vdW-DF2": {"depth_Å": 1.96, "height_over_the_clean_face's_outermost_atoms_Å": -2.03, "nearest_neighbours_Å": {"Ru": [1.83, 1.83, 1.83, 2.05, 2.2]}, "bader_charge_e": -0.93, "largest_move_of_a_film_atom_Å": 0.27, "strain_energy_of_the_film_without_its_guests_on_the_structures_mesh_eV": 1.93, "wavenumbers_cm-1": "779 781", "it_and_its_neighbours_Å": "N 0.00 0.00 -2.03; Ru 1.59 0.91 -2.04; Ru -1.59 0.91 -2.04; Ru 0.00 -1.83 -2.02; Ru 0.00 -0.01 0.03; Ru 0.00 0.00 -4.23"}, "minima_on_its_two_sides_in_rev-vdW-DF2": {"outer": {"is": "shallow", "depth_Å": 1.54, "eV_against_the_top_on_the_structures_mesh": -2.35}, "inner": {"is": "deep", "depth_Å": 2.74, "eV_against_the_top_on_the_structures_mesh": -1.53}}}}, "run_times": ["rev-vdW-DF2 single points on a crystal at several volumes in VASP (2 atoms): 370 s on 16 vCPUs (AMD EPYC).", "RPBE single points on a crystal at several volumes in VASP (2 atoms): 45 s on 16 vCPUs (AMD EPYC).", "BEEF-vdW single points on a crystal at several volumes in VASP (2 atoms): 384 s on 16 vCPUs (AMD EPYC).", "r²SCAN+rVV10 single points on a crystal at several volumes in VASP (2 atoms): 132 s on 16 vCPUs (AMD EPYC).", "a search with the learned potential PET-MAD, 6 runs (54 to 55 atoms): 4 to 572 s each on 16 vCPUs (AMD EPYC, Intel Xeon).", "rev-vdW-DF2 relaxation of a slab in VASP, with the learned potential PET-MAD choosing the steps, 9 runs (54 to 55 atoms): 527 to 1,804 s each on 16 vCPUs (AMD EPYC, Intel Xeon).", "rev-vdW-DF2 single point on a slab in VASP, with Bader's charges by critic2, 7 runs (54 to 55 atoms): 535 to 1,245 s each on 16 vCPUs (AMD EPYC, Intel Xeon).", "RPBE, BEEF-vdW and r²SCAN+rVV10 single points on a slab in VASP, 6 runs (54 to 55 atoms): 2,632 to 4,126 s each on 16 vCPUs (AMD EPYC, Intel Xeon).", "rev-vdW-DF2 test for spin in VASP (54 atoms): 2,623 s on 16 vCPUs (AMD EPYC).", "rev-vdW-DF2 test for spin, force constants of a guest, and single point without it in VASP, 5 runs (55 atoms): 2,956 to 3,975 s each on 16 vCPUs (AMD EPYC, Intel Xeon).", "rev-vdW-DF2 search for a saddle in VASP, with the learned potential PET-MAD choosing the steps, 5 runs (55 atoms): 1,800 to 3,119 s each on 16 vCPUs (AMD EPYC, Intel Xeon).", "rev-vdW-DF2 relaxations from a saddle's two sides in VASP, with the learned potential PET-MAD choosing the steps, 2 runs (55 atoms): 2,655 to 3,249 s each on 16 vCPUs (AMD EPYC).", "rev-vdW-DF2 relaxation of a molecule, and its single points in four functionals, in VASP, 2 runs (2 to 4 atoms): 132 to 197 s each on 16 vCPUs (AMD EPYC, Intel Xeon)."]}